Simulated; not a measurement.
{"formula": "MnInTaO6", "space_group": "P4_2nm", "property": "Bader charges", "method": {"name": "r²SCAN+U (U = 1.7 eV on Mn), with Bader's analysis of the density", "program": "our DFT code", "known_error": "In our tests on over 100 crystals, our DFT code's and VASP's mean charges of an element differed by 0.01 e in the median, and by about 0.3 e at most, in perchlorates, where our DFT code's match a calculation with all the electrons."}, "notes": ["A Bader charge is not an oxidation state: in a salt it's usually smaller, and in an alloy it also counts how the atoms share the space.", "Our own script averages the atoms' charges, and gives any maximum of the density on a bond between two like atoms of a non-metal or metalloid to those atoms.", "The values leave out spin–orbit coupling.", "The remaining notes are on the crystal's structure and ground state.", "In our tests on oxides, the gap in r²SCAN with a U missed measured ones by 0.5 eV on average, and was about as often too wide as too narrow.", "r²SCAN+U can choose the wrong magnetic order, or give one to a crystal that really has none."], "structure": {"cell": {"a": 4.682, "c": 9.207}, "sites": [["Mn", "2a", 0, 0, 0], ["In", "2a", 0, 0, 0.3323], ["Ta", "2a", 0, 0, 0.6637], ["O", "4c", 0.1802, 0.1802, 0.8382], ["O", "4c", 0.1996, 0.1996, 0.1505], ["O", "4c", 0.2125, 0.2125, 0.5139]], "relaxed_in": "r²SCAN+U (U = 1.7 eV on Mn)", "starting_structure": "a calculated one from the Alexandria database"}, "values": {"mean_charges_e": {"Mn": 2.08, "In": 2.04, "Ta": 3.04, "O": -1.19}, "mean_basin_volumes_Å3": {"Mn": 6.7, "In": 11.2, "Ta": 9.1, "O": 12.3}}, "ground_state": {"method": "r²SCAN+U", "program": "our DFT code", "energy_above_hull_meV_per_atom": 62, "magnetic_order": "antiferromagnetic"}, "run_times": {"this_property": ["Our DFT code, r²SCAN+U single point with Bader charges (36 atoms, 100 k-points, spin-polarised): 36 s on 16 vCPUs (AMD EPYC)."]}}